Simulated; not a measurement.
{"material": "amorphous Zr₅₆B₂₅Ir₁₄Si₅", "nominal_atomic_percent": {"B": 25.0, "Ir": 14.0, "Si": 5.0, "Zr": 56.0}, "how_its_cells_were_made": "The learned potential PET-MAD-S 1.6 cooled 6 melts of about 100 atoms (starting temperature 4100 to 4400 K) at 110 to 120 K/ps, with its pressure corrected to DFT's, to 45% of their starting temperature, and then to 300 K in a few ps. VASP, in r²SCAN at one k-point, without spin, then relaxed each glass's atoms and volume at 0 K. So fast a quench leaves more disorder than a real glass has, and the composition may really crystallise or unmix.", "cell": "Number 3 of 6. One cell's values scatter about the glass's.", "atoms_in_the_cell": {"B": 24, "Ir": 14, "Si": 5, "Zr": 55}, "structure": {"method": "A learned potential's quench, relaxed in r²SCAN by VASP.", "cubic_cell_side_angstrom": 11.895, "positions_angstrom": {"B": [[5.25, 4.46, 4.71], [3.95, 10.47, 0.1], [10.03, 7.67, 5.16], [1.78, 7.58, 6.15], [11.67, 4.37, 11.41], [0.62, 2.58, 6.4], [3.72, 1.74, 10.21], [6.23, 4.07, 0.3], [7.63, 9.62, 9.15], [8.8, 5.92, 8.8], [6.87, 11.12, 5.54], [3.17, 11.04, 4.56], [6.75, 8.35, 2.84], [10.08, 4.7, 4.02], [9.54, 6.06, 4.86], [7.65, 8.77, 1.4], [9.32, 9.46, 1.51], [9.45, 1.52, 7.83], [5.69, 2.11, 7.67], [0.61, 0.13, 1.54], [4.76, 1.25, 8.86], [2.89, 6.47, 5.54], [8.88, 8.05, 0.32], [2.8, 3.48, 1.61]], "Ir": [[1.02, 11.41, 3.6], [3.68, 11.14, 2.44], [0.22, 7.52, 2.15], [2.48, 9.27, 10.83], [9.61, 1.15, 10.15], [9.15, 2.55, 3.9], [10.39, 6.24, 0.07], [6.92, 8.25, 11.13], [6.44, 9.86, 7.29], [9.47, 6.47, 6.98], [5.03, 2.65, 5.61], [7.64, 1.1, 2.29], [5.31, 0.35, 10.76], [1.68, 1.94, 2.28]], "Si": [[2.53, 6.79, 2.23], [0.54, 9.39, 9.33], [1.02, 0.8, 7.35], [2.96, 5.0, 9.11], [9.81, 3.64, 10.77]], "Zr": [[2.46, 1.39, 4.98], [8.2, 3.55, 8.46], [1.63, 9.73, 1.4], [4.63, 5.24, 6.91], [7.22, 0.37, 8.84], [4.39, 8.28, 6.59], [7.64, 4.64, 4.96], [4.59, 8.39, 1.17], [2.59, 0.53, 0.12], [11.13, 8.74, 11.86], [9.36, 4.16, 1.68], [10.25, 3.81, 6.39], [1.31, 5.01, 6.89], [8.95, 9.79, 6.45], [2.57, 11.66, 9.23], [7.85, 5.53, 10.8], [2.43, 7.63, 8.55], [11.86, 11.48, 11.14], [6.23, 3.55, 2.73], [3.1, 2.57, 7.84], [2.08, 3.38, 11.07], [11.84, 2.97, 3.97], [5.49, 0.71, 3.87], [2.4, 8.68, 4.08], [6.11, 11.01, 1.14], [0.16, 6.26, 4.5], [4.74, 2.12, 0.93], [6.91, 7.26, 8.24], [11.58, 2.5, 8.88], [11.1, 9.44, 3.9], [10.25, 0.04, 2.2], [10.55, 11.15, 8.48], [7.7, 1.5, 5.98], [10.92, 0.51, 5.58], [5.35, 3.5, 9.89], [1.64, 6.68, 11.38], [1.73, 10.33, 6.43], [9.47, 8.17, 9.53], [4.75, 6.68, 10.32], [4.94, 6.63, 3.87], [2.95, 4.34, 4.01], [4.12, 5.18, 0.89], [5.16, 9.75, 9.85], [4.69, 11.77, 6.78], [5.29, 9.72, 4.24], [11.36, 2.16, 0.56], [7.65, 2.06, 11.69], [11.18, 5.63, 9.34], [9.39, 7.19, 2.68], [6.91, 6.33, 1.43], [0.68, 4.81, 1.71], [8.55, 10.63, 11.32], [11.56, 8.15, 7.0], [7.52, 7.7, 5.17], [8.13, 10.47, 3.45]]}}, "density": {"method": "The volume that VASP's r²SCAN gave after the learned potential's quench.", "known_error": "Against 31 measured amorphous metals it was 3% high on average, and its root-mean-square error in a change was 9%.", "g_per_cm3": 8.0}, "resistivity": {"method": "Calculated by the Kubo–Greenwood formula, in r²SCAN without spin, by our plane-wave PAW DFT code, at 500 eV on a shifted 3×3×3 mesh. The formula's delta function is broadened to a half-width of 0.1 eV at 1/e of its height. The conductivity is averaged over the axes. The structure is VASP's relaxed one, with no thermal motion, so the temperature enters only by the Fermi function. Spin–orbit coupling, localisation beyond the cell, and a real sample's impurities, voids and surfaces are left out.", "known_error": "It narrowly missed our bar on 93 measured amorphous metals with under 40% of Mn, Fe and Co. It was about 10% low on average, and the root-mean-square error of the logarithm was 26% (32% among films), against 53% for one constant. By a split made afterwards, the 71 that are based on transition metals give 21% against 28%, with 83% of clearly different pairs in the right order, where our bar is 85%. All ten that measure over 300 µΩ cm came out at 0.4 to 0.7 of that. Only one of the 93 held nitrogen, and none was a boride or phosphide of an early transition metal.", "cautions": ["Some of these results are doubtful; see the notes after them."], "at_300_k_microohm_cm": 220.0, "at_other_broadenings_microohm_cm": {"0.05 eV": 243.0, "0.2 eV": 209.0, "0.4 eV": 198.0}, "notes_on_the_results": {"cautions": ["In this cell, the program found no broadening at which the conductivity is level at 300 K.", "The ten checked alloys that were calculated at over 200 µΩ cm came out at 0.5 to 1.4 of their measured values, and mostly too low."]}}, "density_of_states": {"method": "Our sums over the same levels, in r²SCAN without spin, by our plane-wave PAW DFT code, each broadened by exp(−x²/s²) with s = 0.15 eV, and counting both spins.", "known_error": "It wasn't checked against measurements. A measured Sommerfeld coefficient is larger than the bare one, by the electrons' coupling to vibrations and spins.", "at_the_fermi_level_per_ev_and_atom": 0.59}, "run_times": ["r²SCAN ground state and Kubo–Greenwood sums in our DFT code (98 atoms): 227 s on 16 vCPUs (AMD EPYC)."]}